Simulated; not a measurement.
{"formula": "Co3Pd", "space_group": "P6_3/mmc", "property": "magnetic ground state among collinear orders", "method": {"name": "r²SCAN", "program": "dft", "known_error": "On metals of V to Ni other than oxides and halides in our tests, it told rightly whether a magnet has a net moment or is an antiferromagnet in 82 of 96, made strong magnets' net moments 14% too large on average, and gave moments to 13 of 22 that have no magnetic order. Its competing phases and elements may have used one too. Put on one zero, their energies agreed within 0.13 meV per atom in nine of ten, but about one magnetic run in fifty ended in another state."}, "notes": ["The moments are spins alone, and a site's is that within a sphere whose radius is about 0.4 of its atom's shortest bond.", "Moments that are too large can reverse the polarisation's sign, as they do in iron.", "r²SCAN puts the magnetic metals Cr, Fe and Co too low in energy beside many of their compounds, so one that has been made can seem unstable, most of all where that element is among its competing phases.", "In our tests r²SCAN made most magnetic metals' net moments too large, a few by over half. A weak moment can be several times too large, and even a large one may not be real."], "caution": "Some of these results are doubtful; see the notes after them.", "structure": {"cell": {"a": 5.172, "c": 4.106}, "sites": [["Co", "6h", 0.8434, 0.6868, 0.25], ["Pd", "2c", "1/3", "2/3", 0.25]], "relaxed_in": "r²SCAN", "starting_structure": "a calculated one from the Open Quantum Materials Database"}, "values": {"magnetic_order": "ferromagnetic", "kind_of_order_is_decided_in_this_method": true, "net_moment_μB_per_formula_unit": 5.98, "magnetisation_T": 1.46, "site_moments_μB": {"Co": 2.05, "Pd": 0.28}, "spin_polarisation_at_fermi_level_percent": -38, "list_of_orders": [{"order": "parallel spins", "energy_meV_per_magnetic_atom": 0}, {"order": "spins opposed in none of the Co–Co pairs at 2.43 Å, none at 2.49 Å and 2/3 at 2.74 Å", "energy_meV_per_magnetic_atom": 104}, {"order": "spins opposed in none of the Co–Co pairs at 2.43 Å, half at 2.49 Å and none at 2.74 Å", "energy_meV_per_magnetic_atom": 224}, {"order": "spins opposed in 2/3 of the Co–Co pairs at 2.43 Å, 1/3 at 2.49 Å and none at 2.74 Å", "energy_meV_per_magnetic_atom": 268}]}, "ground_state": {"method": "r²SCAN", "program": "dft", "energy_above_hull_meV_per_atom": 24}, "notes_on_the_results": {"notes": ["By their coarse meshes of k-points, the list's energies can be several meV off.", "The polarisation is averaged over about 0.1 eV, and is negative since it favours the minority spin.", "Learned potentials relaxed some other structures of this formula and put them higher, and DFT didn't calculate them, so one may still be lower.", "This is the lowest state found from 11 collinear starts. The list's distances and energies, per Co, are from rougher runs with fewer k-points, on the structure relaxed from parallel spins. With the two compared states relaxed and with the full k-points, the best other state lies 95 meV per Co higher. The list leaves out further states, from +344 up."]}}